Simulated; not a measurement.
{"formula": "Tl3Er2ScTe6", "space_group": "C2/m", "property": "refractive index and optical absorption", "method": {"name": "r²SCAN+rVV10 by independent particles, moved to HSE06's gap, without excitons, local fields, phonons or spin–orbit coupling", "program": "our DFT code", "known_error": "We have no test with 4f electrons held in the core, and in our tests on 54 other crystals with direct gaps over 1.2 eV, it missed the refractive index measured below the gap by 3% on average."}, "notes": ["Coordinates of k are in the reciprocal axes of the conventional cell.", "The remaining notes are on the crystal's structure and ground state.", "Er is calculated as trivalent, with its 4f electrons held in the core, so their moment and levels are left out. Its PAW file is pslibrary's, regenerated with an added f projector that was set by agreement with VASP.", "Without spin–orbit coupling, a narrow gap in r²SCAN+rVV10 of a compound of Sb, Te, Hg or Tl can be too wide as well as too narrow.", "With spin–orbit coupling a gap in r²SCAN+rVV10 is usually too narrow, so it needn't be nearer the real one than the gap without.", "The ground state's values with spin–orbit coupling are our DFT code's without it, plus the changes that VASP finds in r²SCAN, since our DFT code can't add it with our PAW files that hold 4f electrons in the core."], "caution": "Some of these results are doubtful; see the notes after them.", "structure": {"cell": {"a": 7.49, "b": 12.966, "c": 8.452, "beta": 107.17}, "sites": [["Tl", "2a", 0, 0, 0], ["Tl", "4g", 0, 0.3296, 0], ["Er", "4h", 0, 0.1661, 0.5], ["Sc", "2d", 0, 0.5, 0.5], ["Te", "4i", 0.2464, 0, 0.7124], ["Te", "8j", 0.2318, 0.3378, 0.7091]], "relaxed_in": "r²SCAN+rVV10", "starting_structure": "a calculated one from the Alexandria database"}, "values": {"refractive_index_at_long_wavelengths": 3.05, "electronic_permittivity": 9.33, "refractive_index_at_589_nm": 3.6, "refractive_index_at_589_nm_by_polarisation": {"along b": 3.58, "at 4° from a": 3.58, "nearly perpendicular to the ab plane": 3.63}, "birefringence_at_long_wavelengths": 0.099, "birefringence_at_589_nm": 0.054, "abbe_number": null, "onset_of_direct_absorption_at_1_per_μm_eV": 2.01, "onset_above_band_gap_eV": 1.21, "onset_of_direct_absorption_at_10_per_μm_eV": 2.46, "direct_absorption_at_589_nm_per_μm": 1.2, "efficiency_of_an_ideal_solar_cell_0.5_μm_thick_by_direct_absorption_percent": 8.3}, "ground_state": {"method": "r²SCAN+rVV10", "program": "our DFT code", "energy_above_hull_meV_per_atom": 3, "magnetic_order_without_4f_moments": "none"}, "notes_on_the_results": {"notes": ["Every transition is moved up by 0.37 eV, which makes the least direct gap 1.32 eV, as in HSE06. The band gap in HSE06 is 0.80 eV, and without phonons nothing is absorbed between the two.", "The transition across r²SCAN+rVV10's least direct gap, at the zone-boundary point k = (0, 0, 0.5), is weak: its Kane energy 2|p|²/m is 0.06 eV, as a mean over polarisations. The first transition at that point whose mean Kane energy is 1 eV or more lies 1.09 eV higher.", "Direct absorption that is under 1 per μm, but can still matter in a thick piece, begins at the least direct gap of 1.32 eV.", "Some polarisation reaches 1 per μm at 1.75 eV, and at 2.20 eV all of them do, a spread of 0.45 eV. The first polarisation lies nearly perpendicular to the ab plane and the last along b, 90° apart.", "Up to 8 eV, the mean ε₂, smoothed by 0.1 eV, has a peak of 20 at 4.2 eV.", "Light of 589 nm lies above the direct gap, so the index there is the real part of a complex one, which we haven't tested and which can change fast with the wavelength. The mean index rises by 0.5916 from 656 to 486 nm, for an Abbe number of 4.4, which doesn't count, since the crystal absorbs at or near those wavelengths.", "Sunlight (AM1.5G) offers 54.5 mA/cm² above the band gap of 0.80 eV, of which a film 500 nm thick on a mirror, with no reflection at its front, absorbs 18.5 by direct transitions. With only the radiative loss of a perfect absorber with that gap, a film's efficiency would be 8.3%. With so indirect a gap a real film also absorbs with a phonon's help, as silicon does, and could be far more efficient.", "With Tl, spin–orbit coupling could lower the edge by anything from almost nothing to about 1.2 eV, and no value from this spectrum is corrected for that. If p, d or f levels of Tl and Te form a band edge, spin–orbit coupling mixes them, which can brighten a weak or forbidden transition, though not one that parity forbids, and can shrink the spread between polarisations. The 4f electrons of Er are held in the core, so every transition from or to them is missing, and the real crystal can absorb light below these onsets.", "Spin–orbit coupling, which is left out, may take much of so narrow a gap or invert it, which would make this spectrum's edge false.", "The onsets share the error of HSE06's gap. We have no test on a narrow gap among heavy atoms with 4f electrons in the core, and in our tests on 56 compounds of Tl, Pb or Bi, HSE06 without spin–orbit coupling missed the measured gap by 0.5 eV on average, and was usually too wide.", "The remaining notes are on the crystal's structure and ground state.", "The ground state's band edges weren't searched for again with spin–orbit coupling, so its gap with that may be too wide."]}, "run_times": {"this_property": ["Our DFT code, HSE06 single point with band energies (12 atoms, 45 k-points, bands at 7 k-points): 9.7 min on 16 vCPUs (Intel Xeon).", "Our DFT code, r²SCAN+rVV10 single point with independent-particle optics (12 atoms, 100 k-points, 167 bands, k·p interpolation between the k-points): 76 s on 16 vCPUs (Intel Xeon).", "Our DFT code, r²SCAN+rVV10 single point with independent-particle optics (12 atoms, 100 k-points, 1 k-point for the optics, 35 empty bands): 30 s on 16 vCPUs (Intel Xeon).", "Together these used 3.0 vCPU-hours."]}}